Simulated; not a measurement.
{"formula": "ZrNi5", "space_group": "F-43m", "property": "plasma frequency and Fermi velocity", "method": {"name": "r²SCAN", "program": "The DFT code and BoltzTraP2 26.3.1", "known_error": "In our tests on 28 metals, its plasma frequencies missed the measured ones by 13% in the median and were mostly too high, most of all in the magnets Fe and FeSn, at 1.7 and 2.6 times the measured."}, "notes": ["BoltzTraP2 interpolated the bands from 256 irreducible k-points. The sums over the Fermi surface are at 300 K, without spin–orbit coupling. The plasma frequency is Drude's, unscreened. All electrons are taken to have one mean free path λ, which isn't calculated. Correlations that make electrons heavier are left out.", "These are the figures of the magnetic order that is given, and can change much with that order.", "The remaining notes are on the crystal's structure and ground state.", "r²SCAN can give a metal moments that are too large, or that the real one lacks, and can choose the wrong order."], "structure": {"cell": {"a": 6.647}, "sites": [["Zr", "4a", 0, 0, 0], ["Ni", "4c", 0.25, 0.25, 0.25], ["Ni", "16e", 0.6235, 0.6235, 0.6235]], "relaxed_in": "r²SCAN", "starting_structure": "a calculated one from the Materials Project"}, "values": {"plasma_frequency_eV": 2.67, "rms_fermi_velocity_1e5_m_per_s": 2.14, "resistivity_times_mean_free_path_1e-16_ohm_m2": 18.6, "spin_polarisation_of_current_percent": 17}, "ground_state": {"method": "r²SCAN", "program": "dft", "energy_above_hull_meV_per_atom": 0, "magnetic_order": "ferromagnetic"}, "notes_on_the_results": {"notes": ["The mean plasma frequency is 2.04 eV for the majority spin and 1.72 eV for the minority spin, which add in squares. In these sums the two spins have 0.12 and 0.61 states per eV and atom, with root-mean-square velocities of 4.02 and 1.51 × 10⁵ m/s. With one relaxation time, the current's spin polarisation is 17%, in favour of the majority spin."]}, "run_times": {"this_property": ["r²SCAN single point with band energies, 2 runs (6 atoms, 12×12×12 k-mesh, spin-polarised): 96 s (bands at 45 k-points) and 1.7 min (bands at 104 k-points) on 4 vCPUs (Intel Xeon).", "r²SCAN single point with band energies, 3 runs (6 atoms, 12×12×12 k-mesh, spin-polarised): from 19 s (bands at 320 k-points) to 53 s (bands at 256 k-points) on 16 vCPUs, summing to 1.7 min.", "BoltzTraP2, band interpolation and Boltzmann transport, 3 runs (6 atoms): from 7 s (13 bands, 45 irreducible k-points) to 9 s (14 bands, 256 irreducible k-points) on 4 vCPUs (Intel Xeon), summing to 23 s.", "Together these used 42 vCPU-minutes."]}}